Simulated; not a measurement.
{"formula": "CaBiO3", "space_group": "R-3", "property": "band gap", "method": {"name": "HSE06, without phonons or spin–orbit coupling, but for the values that name the coupling", "program": "dft", "known_error": "In our tests HSE06 closed several narrow gaps, of up to 0.3 eV, and an optical one of 0.75 eV. A zero can also be false where the real crystal has a lower symmetry."}, "notes": ["The calculation keeps the crystal's symmetry, so it could miss a gap that needs orbitals or charges to order, or atoms to pair."], "caution": "The crystal's structure or ground state is in some doubt; see the notes after the results.", "values": {"band_gap_eV": 0.0, "band_gap_with_spin_orbit_eV": 0.0}, "structure": {"cell": {"a": 5.895, "c": 15.024}, "sites": [["Ca", "6c", 0, 0, 0.1372], ["Bi", "6c", 0, 0, 0.3548], ["O", "18f", 0.0118, 0.2923, 0.2553]], "relaxed_in": "r²SCAN", "starting_structure": "a calculated one from the Open Quantum Materials Database"}, "ground_state": {"method": "r²SCAN", "program": "dft", "energy_above_hull_meV_per_atom": 74, "band_gap_eV": 0.0, "band_gap_with_spin_orbit_eV": 0.0, "magnetic_order": "none"}, "notes_on_the_results": {"notes": ["The bands touch, cross or nearly do, so any gap is under 0.05 eV.", "The band edges aren't followed once the gap has closed, so how far the bands overlap or have crossed is unknown.", "When HSE06 is made self-consistent with spin–orbit coupling, any gap is still under 0.05 eV.", "The remaining notes are on the crystal's structure and ground state.", "The crystal lies 74 meV per atom above another structure of this formula, one from OQMD in space group R3.", "The ground state's bands, in r²SCAN, touch or overlap only slightly, and that functional can close a real gap."]}, "run_times": {"this_property": ["HSE06 single point with band energies (10 atoms, 100 k-points, bands at 4 k-points): 23 s on 16 vCPUs (AMD EPYC).", "HSE06+SOC single point with band energies (10 atoms, 100 k-points, bands at 1 k-point): 95 s on 16 vCPUs (AMD EPYC).", "Together these used 31 vCPU-minutes."]}}